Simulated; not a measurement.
{"material": "NbCrN on β-Ga₂O₃(001)", "family": "contacts to zinc oxide and gallium oxide", "design": {"semiconductor": "beta-Ga2O3", "face": "(001)", "contact": "NbCrN"}, "name": "NbCrN on β-Ga₂O₃(001)", "semiconductor": "beta-Ga2O3", "semiconductor_face": "(001)", "contact": "NbCrN", "contact_structure": "relaxed from COD 1528599", "contact_space_group": "P4/nmm", "spin": "none, so any magnetic order is left out", "terminating_element": null, "segregated_element": null, "method": "Periodic cells of alternating semiconductor and contact, each with two interfaces and its own orientation of the contact, which takes the strain. The learned potential PET-MAD chose each cell's endings and arrangement. The DFT code then relaxed all but the semiconductor's middle in r²SCAN (PAW, 480 eV). A barrier joins r²SCAN's Fermi level to the bulk's HSE06 band edges through the electrostatic potential in that middle. It and the interface energy are means of the cell's two interfaces. The interface energy is against the bulk semiconductor and the strained contact, whose strain energy is the learned potential's, at the chemical potentials given, which are in the middle of any range that is left free, and against the pure element for any added atoms. That with no reservoir has each cell at the potentials that favour it least, of those that the two crystals allow. A relaxation has settled once its forces are under 0.12 eV/Å and the next step promises under 0.03 eV, or once they are under 0.35 eV/Å and two steps have gained under 0.03 eV.", "check_against_measurements": {"summary": "This method failed its comparison with measurements on such contacts. Against published electron barriers of 28 contacts on ZnO and β-Ga₂O₃, it was 0.57 eV off (root mean square), and 0.28 eV too low on average. The difference between two contacts was 0.75 eV off, which is worse than the 0.25 eV of predicting none, as it makes barriers vary with the metal far more than measured ones do. Compounds and interface energies are unchecked. That comparison came before the search was made to favour stoichiometric faces, and a rerun of most of its cases was still worse than predicting none. The calculated gaps of ZnO and β-Ga₂O₃ are only 2.50 and 4.19 eV, against a measured 3.35 (as quoted in Allen's thesis, University of Canterbury, 2008) and 4.88 (as quoted by Mock et al., Physical Review B 96, 245205, 2017), so hole barriers are probably too low. So these values are this method's, and aren't known to be a real contact's.", "properties": {}}, "notes": ["every interface is clean and at 0 K; the search lets the outer 3 to 4 Å of each crystal mix, which for a reactive metal can take up most or all of the contact, as that may be only 11 Å thick", "the search is short and can miss the lowest arrangement, and the barriers have no image lowering or band bending", "the k-mesh is shifted to leave out the zone's centre, so states at a band's very edge aren't sampled; a negative barrier means that the Fermi level lies in the band, and its size is rough", "in choosing the cells, any more or less O than a stoichiometric face has was priced at whichever end of the semiconductor's range of chemical potentials favours it least"], "caution": "Some of these results are doubtful; see the notes after them.", "electron_barrier_eV": 0.28, "hole_barrier_eV": 3.91, "hse06_band_gap_eV": 4.19, "interface_energy_J_per_m2": -0.29, "interface_energy_with_no_reservoir_J_per_m2": 1.86, "values_are": "means over the cells", "cells_without_a_result": 0, "barrier_standard_error_eV": 0.23, "barrier_standard_error_is": "from the difference between a cell's two interfaces", "chemical_potentials_against_the_elements_eV": {"Ga": -2.61, "O": -1.74, "Nb": -0.89, "Cr": -0.89, "N": -0.89}, "cells": [{"contact_face": "(001)", "contact_strains_percent": [1.8, 1.0], "area_angstrom2": 74.5, "formula": "Cr32Ga64N48Nb48O100", "electron_barrier_eV": 0.07, "hole_barrier_eV": 4.12, "interface_energy_J_per_m2": -0.46, "rough_electron_barriers_at_the_semiconductors_upper_and_lower_faces_from_the_field_in_its_middle_eV": [-0.37, 0.5], "k_mesh": [4, 2, 1], "largest_force_eV_per_angstrom": 0.12, "relaxation_settled": true, "thickest_mixed_layer_angstrom": 0.0, "contact_atoms": 128, "contact_atoms_over_3.6_angstrom_from_the_semiconductors": 96, "structure_from_the_learned_potential": {"lattice_angstrom": [[-6.077, 0.0, 0.0], [0.0, -12.256, 0.0], [3.05, -2.169, 43.256]], "species": ["Nb", "Nb", "Nb", "Nb", "Nb", "Nb", "Nb", "Nb", "N", "N", "N", "N", "N", "N", "N", "N", "N", "N", "N", "N", "N", "N", "N", "N", "Nb", "Nb", "Nb", "Nb", "Nb", "Nb", "Nb", "Nb", "O", "O", "O", "O", "Ga", "Ga", "Ga", "Ga", "O", "O", "O", "O", "Ga", "Ga", "Ga", "Ga", "O", "O", "O", "O", "O", "O", "O", "O", "Ga", "Ga", "Ga", "Ga", "O", "O", "O", "O", "Ga", "Ga", "Ga", "Ga", "O", "O", "O", "O", "O", "O", "O", "O", "Ga", "Ga", "Ga", "Ga", "O", "O", "O", "O", "Ga", "Ga", "Ga", "Ga", "O", "O", "O", "O", "O", "O", "O", "O", "Ga", "Ga", "Ga", "Ga", "O", "O", "O", "O", "Ga", "Ga", "Ga", "Ga", "O", "O", "O", "O", "O", "O", "O", "O", "Ga", "Ga", "Ga", "Ga", "O", "O", "O", "O", "Ga", "Ga", "Ga", "Ga", "O", "O", "O", "O", "O", "O", "O", "O", "Ga", "Ga", "Ga", "Ga", "O", "O", "O", "O", "Ga", "Ga", "Ga", "Ga", "O", "O", "O", "O", "O", "O", "O", "O", "Ga", "Ga", "Ga", "Ga", "O", "O", "O", "O", "Ga", "Ga", "Ga", "Ga", "O", "O", "O", "O", "O", "O", "O", "O", "Ga", "Ga", "O", "O", "Ga", "Ga", "O", "O", "Ga", "Ga", "Ga", "Ga", "O", "O", "O", "O", "O", "O", "O", "O", "Nb", "Nb", "Nb", "Nb", "Nb", "Nb", "Nb", "Nb", "N", "N", "N", "N", "N", "N", "N", "N", "N", "N", "N", "N", "N", "N", "N", "N", "Nb", "Nb", "Nb", "Nb", "Nb", "Nb", "Nb", "Nb", "Cr", "Cr", "Cr", "Cr", "Cr", "Cr", "Cr", "Cr", "Cr", "Cr", "Cr", "Cr", "Cr", "Cr", "Cr", "Cr", "Nb", "Nb", "Nb", "Nb", "Nb", "Nb", "Nb", "Nb", "N", "N", "N", "N", "N", "N", "N", "N", "N", "N", "N", "N", "N", "N", "N", "N", "Nb", "Nb", "Nb", "Nb", "Nb", "Nb", "Nb", "Nb", "Cr", "Cr", "Cr", "Cr", "Cr", "Cr", "Cr", "Cr", "Cr", "Cr", "Cr", "Cr", "Cr", "Cr", "Cr", "Cr"], "cartesian_positions_angstrom": [[-4.554, -1.172, -15.41], [-1.515, -1.173, -15.41], [-4.553, -10.345, -15.377], [-1.517, -10.345, -15.377], [-1.517, -7.292, -15.362], [-4.553, -7.291, -15.362], [-4.555, -4.248, -15.371], [-1.515, -4.248, -15.371], [-6.073, -2.708, -15.21], [-3.035, -2.709, -15.21], [-6.073, -11.89, -15.164], [-3.034, -11.891, -15.165], [-6.073, -5.766, -15.124], [-3.034, -5.765, -15.125], [-3.035, -8.821, -15.053], [-6.073, -8.82, -15.052], [-1.516, -7.264, -13.128], [-1.514, -1.18, -13.154], [-4.552, -1.18, -13.154], [-4.552, -7.264, -13.128], [-1.515, -10.372, -13.128], [-4.552, -10.372, -13.128], [-1.514, -4.248, -13.042], [-4.552, -4.249, -13.042], [-6.072, -2.706, -13.026], [-3.034, -2.706, -13.026], [-3.038, -8.821, -12.781], [-6.075, -8.822, -12.794], [-6.073, -11.924, -12.854], [-3.033, -11.922, -12.855], [-6.075, -5.764, -12.731], [-3.036, -5.765, -12.732], [-6.075, -12.036, -11.054], [-3.036, -12.037, -11.054], [-6.079, -5.855, -10.844], [-3.04, -5.852, -10.844], [-6.079, -2.728, -10.309], [-3.041, -2.729, -10.31], [-1.517, -8.844, -10.299], [-4.553, -8.845, -10.299], [-3.035, -9.84, -9.68], [-1.521, -3.738, -9.728], [-4.559, -3.738, -9.728], [0.003, -9.837, -9.682], [-1.52, -5.586, -9.461], [-4.558, -5.586, -9.461], [-3.039, -11.7, -9.245], [-0.001, -11.698, -9.245], [-1.52, -7.495, -8.929], [-4.561, -7.495, -8.929], [-0.001, -1.39, -8.832], [-3.039, -1.391, -8.832], [-3.039, -5.512, -8.123], [-6.077, -5.513, -8.123], [-4.558, -11.597, -8.093], [-1.519, -11.597, -8.093], [-6.078, -7.391, -7.46], [-3.04, -7.391, -7.46], [-4.558, -1.363, -7.417], [-1.52, -1.363, -7.417], [-3.039, -9.288, -7.089], [-6.077, -9.289, -7.09], [-4.559, -3.222, -7.052], [-1.52, -3.222, -7.052], [-3.039, -4.206, -6.779], [-0.001, -4.206, -6.779], [-1.52, -10.231, -6.746], [-4.558, -10.231, -6.746], [-4.558, -7.063, -6.293], [-3.038, -0.922, -6.281], [-1.521, -7.063, -6.293], [-0.0, -0.922, -6.281], [-4.558, -10.79, -5.029], [-3.038, -4.678, -5.023], [-1.52, -10.79, -5.029], [-0.0, -4.678, -5.023], [-4.557, -7.505, -4.484], [-3.038, -1.377, -4.484], [-1.519, -7.505, -4.484], [0.0, -1.377, -4.484], [-4.557, -2.371, -4.196], [-3.038, -8.498, -4.196], [-1.519, -2.371, -4.196], [0.0, -8.498, -4.196], [-4.557, -4.28, -3.866], [-3.038, -10.408, -3.866], [-1.519, -4.28, -3.866], [0.0, -10.408, -3.866], [-4.557, -6.171, -3.178], [-3.038, -0.043, -3.178], [-1.519, -6.171, -3.178], [0.0, -0.043, -3.178], [-4.557, -10.242, -2.462], [-3.038, -4.115, -2.462], [-1.519, -10.242, -2.462], [0.0, -4.115, -2.462], [-4.557, -12.133, -1.775], [-3.038, -6.005, -1.775], [-1.519, -12.133, -1.775], [0.0, -6.005, -1.775], [-4.557, -1.787, -1.445], [-3.038, -7.915, -1.445], [-1.519, -1.787, -1.445], [0.0, -7.915, -1.445], [-4.557, -8.908, -1.156], [-3.038, -2.78, -1.156], [-1.519, -8.908, -1.156], [0.0, -2.78, -1.156], [-4.557, -5.652, -0.616], [-3.038, -11.78, -0.616], [-1.519, -5.652, -0.616], [0.0, -11.78, -0.616], [-4.557, -9.376, 0.616], [-3.038, -3.248, 0.616], [-1.519, -9.376, 0.616], [0.0, -3.248, 0.616], [-4.557, -6.119, 1.156], [-3.038, -12.247, 1.156], [-1.519, -6.119, 1.156], [0.0, -12.247, 1.156], [-4.557, -0.985, 1.445], [-3.038, -7.113, 1.445], [-1.519, -0.985, 1.445], [0.0, -7.113, 1.445], [-4.557, -2.894, 1.775], [-3.038, -9.022, 1.775], [-1.519, -2.894, 1.775], [0.0, -9.022, 1.775], [-4.557, -4.785, 2.462], [-3.038, -10.913, 2.462], [-1.519, -4.785, 2.462], [0.0, -10.913, 2.462], [-4.557, -8.857, 3.178], [-3.038, -2.729, 3.178], [-1.519, -8.857, 3.178], [0.0, -2.729, 3.178], [-4.557, -10.747, 3.866], [-3.038, -4.619, 3.866], [-1.519, -10.747, 3.866], [0.0, -4.619, 3.866], [-4.557, -0.401, 4.196], [-3.038, -6.529, 4.196], [-1.519, -0.401, 4.196], [0.0, -6.529, 4.196], [-4.557, -7.522, 4.484], [-3.038, -1.394, 4.484], [-1.519, -7.522, 4.484], [0.0, -1.394, 4.484], [-4.557, -4.239, 5.053], [-3.038, -10.36, 5.055], [-1.519, -4.239, 5.053], [0.001, -10.361, 5.056], [-4.558, -8.004, 6.26], [-3.038, -1.87, 6.305], [-1.52, -8.004, 6.26], [0.0, -1.869, 6.306], [-3.035, -10.909, 6.78], [0.004, -10.91, 6.781], [-1.518, -4.663, 6.812], [-4.556, -4.663, 6.812], [-1.516, -11.889, 7.073], [-4.554, -11.89, 7.074], [-6.075, -5.697, 7.122], [-3.037, -5.697, 7.121], [-3.039, -7.606, 7.335], [-6.077, -7.606, 7.334], [-4.557, -1.529, 7.452], [-1.519, -1.529, 7.452], [-6.075, -9.493, 8.123], [-3.037, -9.494, 8.125], [-4.555, -3.374, 8.205], [-1.516, -3.374, 8.205], [-4.556, -7.516, 8.803], [-1.518, -7.516, 8.803], [-3.035, -1.384, 8.979], [0.003, -1.383, 8.983], [-4.556, -9.402, 9.365], [-1.516, -9.402, 9.365], [-1.519, -11.228, 9.577], [-4.562, -11.228, 9.577], [0.006, -3.196, 9.623], [-3.033, -3.195, 9.628], [0.004, -5.073, 9.709], [-3.035, -5.072, 9.71], [-4.555, -6.032, 9.882], [-1.516, -6.032, 9.882], [-3.037, -12.218, 10.211], [-6.075, -12.222, 10.224], [-1.51, -3.191, 11.04], [-4.553, -3.191, 11.04], [-4.544, -9.246, 11.263], [-1.493, -9.246, 11.263], [-4.544, -0.45, 11.428], [-1.516, -0.451, 11.427], [-1.504, -6.56, 11.573], [-4.534, -6.559, 11.573], [-4.574, -3.319, 12.989], [-1.478, -3.32, 12.989], [-4.581, -9.421, 13.09], [-1.464, -9.422, 13.091], [-1.573, -0.295, 13.338], [-4.481, -0.295, 13.339], [-4.49, -6.409, 13.366], [-1.559, -6.407, 13.365], [-3.024, -10.946, 13.426], [0.014, -10.986, 13.43], [-3.024, -4.796, 13.442], [0.014, -4.818, 13.451], [-3.024, -1.884, 13.462], [0.015, -1.847, 13.467], [-3.022, -7.976, 13.569], [0.016, -7.94, 13.57], [-1.502, -3.338, 15.51], [-4.545, -3.338, 15.511], [-1.5, -9.472, 15.527], [-4.546, -9.471, 15.527], [-4.539, -0.28, 15.528], [-1.508, -0.28, 15.528], [-1.507, -6.393, 15.572], [-4.539, -6.394, 15.573], [0.014, -1.842, 15.757], [0.015, -10.98, 15.76], [-3.024, -10.971, 15.762], [-3.024, -1.848, 15.762], [0.014, -4.83, 15.775], [-3.024, -4.825, 15.778], [0.015, -7.957, 15.804], [-3.023, -7.966, 15.808], [-4.545, -9.47, 17.543], [-4.543, -6.394, 17.542], [-4.545, -3.334, 17.536], [-4.545, -0.274, 17.506], [-1.503, -9.47, 17.543], [-1.505, -6.394, 17.542], [-1.504, -3.334, 17.536], [-1.504, -0.274, 17.506], [0.015, -7.932, 18.795], [0.015, -4.871, 18.787], [0.015, -1.801, 18.777], [0.015, -11.004, 18.78], [-3.023, -7.932, 18.796], [-3.023, -4.871, 18.788], [-3.023, -1.801, 18.777], [-3.023, -11.004, 18.78], [-4.542, -9.47, 20.526], [-4.542, -6.406, 20.531], [-4.542, -3.336, 20.519], [-4.542, -0.273, 20.517], [-1.504, -9.47, 20.526], [-1.504, -6.406, 20.531], [-1.504, -3.336, 20.519], [-1.504, -0.273, 20.517], [0.015, -7.94, 20.817], [0.015, -4.872, 20.809], [0.015, -1.806, 20.802], [0.015, -11.001, 20.808], [-3.023, -7.94, 20.818], [-3.023, -4.872, 20.809], [-3.023, -1.805, 20.803], [-3.023, -11.001, 20.808], [-4.543, -9.469, 22.846], [-4.543, -6.404, 22.837], [-4.543, -3.334, 22.828], [-4.543, -0.27, 22.838], [-1.504, -9.469, 22.846], [-1.504, -6.404, 22.837], [-1.505, -3.334, 22.828], [-1.504, -0.27, 22.838], [0.014, -7.938, 23.131], [0.014, -4.868, 23.115], [0.014, -1.8, 23.119], [0.014, -10.997, 23.133], [-3.024, -7.938, 23.131], [-3.024, -4.868, 23.115], [-3.024, -1.8, 23.119], [-3.024, -10.997, 23.133], [-4.543, -9.463, 24.876], [-4.542, -6.403, 24.858], [-4.542, -3.333, 24.847], [-4.543, -0.267, 24.868], [-1.505, -9.463, 24.876], [-1.504, -6.403, 24.858], [-1.504, -3.333, 24.847], [-1.505, -0.267, 24.868], [0.015, -7.941, 26.123], [0.015, -4.875, 26.083], [0.015, -1.794, 26.102], [0.015, -10.992, 26.138], [-3.023, -7.941, 26.123], [-3.023, -4.875, 26.084], [-3.023, -1.794, 26.102], [-3.024, -10.992, 26.139]]}, "structure_relaxed_in_r2scan": {"lattice_angstrom": [[-6.077, 0.0, 0.0], [0.0, -12.256, 0.0], [3.045, -2.119, 43.139]], "species": ["Nb", "Nb", "Nb", "Nb", "Nb", "Nb", "Nb", "Nb", "N", "N", "N", "N", "N", "N", "N", "N", "N", "N", "N", "N", "N", "N", "N", "N", "Nb", "Nb", "Nb", "Nb", "Nb", "Nb", "Nb", "Nb", "O", "O", "O", "O", "Ga", "Ga", "Ga", "Ga", "O", "O", "O", "O", "Ga", "Ga", "Ga", "Ga", "O", "O", "O", "O", "O", "O", "O", "O", "Ga", "Ga", "Ga", "Ga", "O", "O", "O", "O", "Ga", "Ga", "Ga", "Ga", "O", "O", "O", "O", "O", "O", "O", "O", "Ga", "Ga", "Ga", "Ga", "O", "O", "O", "O", "Ga", "Ga", "Ga", "Ga", "O", "O", "O", "O", "O", "O", "O", "O", "Ga", "Ga", "Ga", "Ga", "O", "O", "O", "O", "Ga", "Ga", "Ga", "Ga", "O", "O", "O", "O", "O", "O", "O", "O", "Ga", "Ga", "Ga", "Ga", "O", "O", "O", "O", "Ga", "Ga", "Ga", "Ga", "O", "O", "O", "O", "O", "O", "O", "O", "Ga", "Ga", "Ga", "Ga", "O", "O", "O", "O", "Ga", "Ga", "Ga", "Ga", "O", "O", "O", "O", "O", "O", "O", "O", "Ga", "Ga", "Ga", "Ga", "O", "O", "O", "O", "Ga", "Ga", "Ga", "Ga", "O", "O", "O", "O", "O", "O", "O", "O", "Ga", "Ga", "O", "O", "Ga", "Ga", "O", "O", "Ga", "Ga", "Ga", "Ga", "O", "O", "O", "O", "O", "O", "O", "O", "Nb", "Nb", "Nb", "Nb", "Nb", "Nb", "Nb", "Nb", "N", "N", "N", "N", "N", "N", "N", "N", "N", "N", "N", "N", "N", "N", "N", "N", "Nb", "Nb", "Nb", "Nb", "Nb", "Nb", "Nb", "Nb", "Cr", "Cr", "Cr", "Cr", "Cr", "Cr", "Cr", "Cr", "Cr", "Cr", "Cr", "Cr", "Cr", "Cr", "Cr", "Cr", "Nb", "Nb", "Nb", "Nb", "Nb", "Nb", "Nb", "Nb", "N", "N", "N", "N", "N", "N", "N", "N", "N", "N", "N", "N", "N", "N", "N", "N", "Nb", "Nb", "Nb", "Nb", "Nb", "Nb", "Nb", "Nb", "Cr", "Cr", "Cr", "Cr", "Cr", "Cr", "Cr", "Cr", "Cr", "Cr", "Cr", "Cr", "Cr", "Cr", "Cr", "Cr"], "cartesian_positions_angstrom": [[-4.556, -1.134, -15.385], [-1.517, -1.134, -15.384], [-4.555, -10.406, -15.366], [-1.518, -10.406, -15.365], [-1.518, -7.303, -15.364], [-4.555, -7.303, -15.364], [-4.555, -4.348, -15.312], [-1.518, -4.348, -15.311], [-6.075, -2.736, -15.251], [-3.037, -2.736, -15.252], [-6.075, -11.905, -15.125], [-3.037, -11.906, -15.125], [-6.075, -5.831, -15.068], [-3.037, -5.831, -15.068], [-3.037, -8.856, -15.063], [-6.075, -8.856, -15.062], [-1.518, -7.289, -13.075], [-1.518, -1.213, -13.138], [-4.555, -1.213, -13.138], [-4.556, -7.289, -13.075], [-1.518, -10.431, -13.07], [-4.555, -10.432, -13.068], [-1.518, -4.308, -13.015], [-4.556, -4.309, -13.017], [-6.076, -2.727, -13.104], [-3.036, -2.728, -13.104], [-3.036, -8.834, -12.824], [-6.075, -8.837, -12.836], [-6.073, -11.962, -12.84], [-3.038, -11.96, -12.839], [-6.075, -5.863, -12.704], [-3.037, -5.866, -12.701], [-6.074, -12.1, -11.032], [-3.035, -12.101, -11.031], [-6.076, -5.845, -10.777], [-3.038, -5.842, -10.775], [-6.076, -2.756, -10.328], [-3.038, -2.758, -10.329], [-1.524, -8.828, -10.292], [-4.554, -8.828, -10.292], [-3.039, -9.845, -9.715], [-1.519, -3.721, -9.681], [-4.558, -3.721, -9.681], [-0.001, -9.841, -9.726], [-1.519, -5.576, -9.466], [-4.558, -5.576, -9.466], [-3.038, -11.687, -9.247], [-0.0, -11.683, -9.249], [-1.52, -7.492, -8.877], [-4.557, -7.492, -8.877], [-0.0, -1.382, -8.795], [-3.039, -1.383, -8.795], [-3.038, -5.498, -8.092], [-6.076, -5.498, -8.092], [-4.558, -11.583, -8.083], [-1.518, -11.583, -8.083], [-6.076, -7.377, -7.469], [-3.038, -7.377, -7.468], [-4.558, -1.348, -7.432], [-1.519, -1.348, -7.432], [-3.038, -9.278, -7.062], [-6.076, -9.28, -7.065], [-4.558, -3.195, -6.991], [-1.519, -3.195, -6.991], [-3.038, -4.187, -6.78], [-0.0, -4.187, -6.78], [-1.519, -10.226, -6.754], [-4.557, -10.226, -6.754], [-4.558, -7.063, -6.27], [-3.038, -0.906, -6.26], [-1.519, -7.063, -6.27], [-0.0, -0.905, -6.259], [-4.558, -10.764, -5.015], [-3.038, -4.66, -5.005], [-1.519, -10.764, -5.015], [-0.0, -4.66, -5.005], [-4.557, -7.505, -4.484], [-3.038, -1.377, -4.484], [-1.519, -7.505, -4.484], [0.0, -1.377, -4.484], [-4.557, -2.371, -4.196], [-3.038, -8.498, -4.196], [-1.519, -2.371, -4.196], [0.0, -8.498, -4.196], [-4.557, -4.28, -3.866], [-3.038, -10.408, -3.866], [-1.519, -4.28, -3.866], [0.0, -10.408, -3.866], [-4.557, -6.171, -3.178], [-3.038, -0.043, -3.178], [-1.519, -6.171, -3.178], [0.0, -0.043, -3.178], [-4.557, -10.242, -2.462], [-3.038, -4.115, -2.462], [-1.519, -10.242, -2.462], [0.0, -4.115, -2.462], [-4.557, -12.133, -1.775], [-3.038, -6.005, -1.775], [-1.519, -12.133, -1.775], [0.0, -6.005, -1.775], [-4.557, -1.787, -1.445], [-3.038, -7.915, -1.445], [-1.519, -1.787, -1.445], [0.0, -7.915, -1.445], [-4.557, -8.908, -1.156], [-3.038, -2.78, -1.156], [-1.519, -8.908, -1.156], [0.0, -2.78, -1.156], [-4.557, -5.652, -0.616], [-3.038, -11.78, -0.616], [-1.519, -5.652, -0.616], [0.0, -11.78, -0.616], [-4.557, -9.376, 0.616], [-3.038, -3.248, 0.616], [-1.519, -9.376, 0.616], [0.0, -3.248, 0.616], [-4.557, -6.119, 1.156], [-3.038, -12.247, 1.156], [-1.519, -6.119, 1.156], [0.0, -12.247, 1.156], [-4.557, -0.985, 1.445], [-3.038, -7.113, 1.445], [-1.519, -0.985, 1.445], [0.0, -7.113, 1.445], [-4.557, -2.894, 1.775], [-3.038, -9.022, 1.775], [-1.519, -2.894, 1.775], [0.0, -9.022, 1.775], [-4.557, -4.785, 2.462], [-3.038, -10.913, 2.462], [-1.519, -4.785, 2.462], [0.0, -10.913, 2.462], [-4.557, -8.857, 3.178], [-3.038, -2.729, 3.178], [-1.519, -8.857, 3.178], [0.0, -2.729, 3.178], [-4.557, -10.747, 3.866], [-3.038, -4.619, 3.866], [-1.519, -10.747, 3.866], [0.0, -4.619, 3.866], [-4.557, -0.401, 4.196], [-3.038, -6.529, 4.196], [-1.519, -0.401, 4.196], [0.0, -6.529, 4.196], [-4.557, -7.522, 4.484], [-3.038, -1.394, 4.484], [-1.519, -7.522, 4.484], [0.0, -1.394, 4.484], [-4.557, -4.257, 5.027], [-3.038, -10.384, 5.036], [-1.519, -4.257, 5.027], [0.0, -10.385, 5.036], [-4.558, -8.023, 6.238], [-3.037, -1.866, 6.279], [-1.518, -8.023, 6.238], [0.001, -1.867, 6.28], [-3.037, -10.926, 6.786], [0.001, -10.928, 6.787], [-1.519, -4.682, 6.81], [-4.557, -4.682, 6.81], [-1.519, -11.909, 7.013], [-4.555, -11.909, 7.012], [-6.076, -5.728, 7.03], [-3.038, -5.729, 7.026], [-3.038, -7.62, 7.344], [-6.076, -7.62, 7.345], [-4.556, -1.546, 7.47], [-1.519, -1.546, 7.47], [-6.075, -9.512, 8.094], [-3.037, -9.51, 8.093], [-4.558, -3.388, 8.152], [-1.515, -3.388, 8.152], [-4.556, -7.534, 8.774], [-1.519, -7.533, 8.774], [-3.036, -1.393, 8.939], [0.002, -1.395, 8.938], [-4.555, -9.44, 9.344], [-1.518, -9.44, 9.344], [-1.52, -11.264, 9.518], [-4.557, -11.264, 9.521], [0.004, -3.22, 9.64], [-3.034, -3.219, 9.646], [0.004, -5.116, 9.609], [-3.035, -5.117, 9.61], [-4.554, -6.051, 9.899], [-1.516, -6.05, 9.899], [-3.036, -12.249, 10.238], [-6.075, -12.249, 10.24], [-1.513, -3.208, 10.926], [-4.554, -3.209, 10.925], [-4.548, -9.246, 11.209], [-1.506, -9.245, 11.21], [-4.556, -0.446, 11.425], [-1.509, -0.448, 11.425], [-1.504, -6.556, 11.58], [-4.557, -6.556, 11.58], [-4.632, -3.297, 12.944], [-1.431, -3.297, 12.943], [-4.557, -9.401, 13.046], [-1.502, -9.401, 13.046], [-1.551, -0.27, 13.394], [-4.511, -0.269, 13.394], [-4.519, -6.372, 13.402], [-1.542, -6.372, 13.402], [-3.03, -10.908, 13.375], [0.008, -10.913, 13.389], [-3.03, -4.766, 13.381], [0.008, -4.791, 13.432], [-3.031, -1.871, 13.37], [0.007, -1.839, 13.458], [-3.03, -7.966, 13.528], [0.008, -7.964, 13.522], [-1.503, -3.316, 15.422], [-4.558, -3.316, 15.422], [-1.512, -9.445, 15.454], [-4.548, -9.445, 15.454], [-4.549, -0.256, 15.522], [-1.512, -0.256, 15.522], [-1.514, -6.374, 15.557], [-4.547, -6.373, 15.557], [0.008, -1.851, 15.724], [0.008, -10.912, 15.698], [-3.03, -10.912, 15.7], [-3.03, -1.866, 15.682], [0.008, -4.782, 15.728], [-3.03, -4.769, 15.706], [0.008, -7.977, 15.748], [-3.03, -7.976, 15.757], [-4.55, -9.454, 17.481], [-4.549, -6.377, 17.484], [-4.55, -3.314, 17.467], [-4.549, -0.256, 17.448], [-1.509, -9.454, 17.481], [-1.511, -6.377, 17.484], [-1.51, -3.314, 17.467], [-1.511, -0.256, 17.448], [0.009, -7.916, 18.734], [0.008, -4.847, 18.721], [0.008, -1.789, 18.712], [0.008, -10.98, 18.715], [-3.03, -7.915, 18.734], [-3.03, -4.85, 18.718], [-3.03, -1.789, 18.705], [-3.03, -10.98, 18.713], [-4.549, -9.446, 20.462], [-4.548, -6.387, 20.467], [-4.55, -3.316, 20.451], [-4.549, -0.254, 20.451], [-1.51, -9.446, 20.462], [-1.511, -6.387, 20.467], [-1.509, -3.316, 20.451], [-1.51, -0.254, 20.451], [0.009, -7.918, 20.75], [0.009, -4.849, 20.738], [0.009, -1.788, 20.73], [0.009, -10.976, 20.735], [-3.03, -7.919, 20.751], [-3.03, -4.848, 20.736], [-3.03, -1.788, 20.725], [-3.03, -10.977, 20.735], [-4.549, -9.446, 22.768], [-4.549, -6.385, 22.773], [-4.548, -3.315, 22.752], [-4.549, -0.257, 22.759], [-1.51, -9.446, 22.768], [-1.51, -6.385, 22.773], [-1.51, -3.315, 22.752], [-1.51, -0.257, 22.759], [0.009, -7.92, 23.047], [0.009, -4.845, 23.035], [0.009, -1.788, 23.032], [0.009, -10.978, 23.042], [-3.03, -7.92, 23.047], [-3.03, -4.845, 23.035], [-3.029, -1.789, 23.032], [-3.03, -10.977, 23.042], [-4.548, -9.45, 24.788], [-4.549, -6.396, 24.789], [-4.548, -3.313, 24.767], [-4.548, -0.244, 24.779], [-1.51, -9.45, 24.788], [-1.51, -6.396, 24.789], [-1.51, -3.313, 24.767], [-1.51, -0.244, 24.779], [0.009, -7.929, 26.041], [0.009, -4.863, 26.01], [0.009, -1.77, 26.012], [0.009, -10.968, 26.044], [-3.03, -7.93, 26.042], [-3.029, -4.863, 26.01], [-3.029, -1.77, 26.012], [-3.029, -10.968, 26.044]]}}, {"contact_face": "(001)", "contact_strains_percent": [5.1, -2.1], "area_angstrom2": 74.5, "formula": "Cr32Ga63N48Nb49O96", "electron_barrier_eV": 0.49, "hole_barrier_eV": 3.7, "interface_energy_J_per_m2": -0.11, "rough_electron_barriers_at_the_semiconductors_upper_and_lower_faces_from_the_field_in_its_middle_eV": [0.6, 0.37], "k_mesh": [4, 2, 1], "largest_force_eV_per_angstrom": 0.14, "relaxation_settled": true, "thickest_mixed_layer_angstrom": 0.1, "contact_atoms": 129, "contact_atoms_over_3.6_angstrom_from_the_semiconductors": 96, "structure_from_the_learned_potential": {"lattice_angstrom": [[-1.519, 6.128, 0.0], [-12.153, 0.0, 0.0], [4.522, -0.503, 42.338]], "species": ["Nb", "Nb", "Nb", "Nb", "Nb", "Nb", "Nb", "Nb", "N", "N", "N", "N", "N", "N", "N", "N", "N", "N", "N", "N", "N", "N", "N", "N", "Nb", "Nb", "Nb", "Nb", "Nb", "Nb", "Nb", "Nb", "O", "O", "Nb", "O", "O", "O", "Ga", "Ga", "O", "Ga", "O", "O", "Ga", "Ga", "Ga", "Ga", "O", "O", "O", "O", "O", "O", "O", "O", "Ga", "Ga", "Ga", "Ga", "O", "O", "O", "O", "Ga", "Ga", "Ga", "Ga", "O", "O", "O", "O", "O", "O", "O", "O", "Ga", "Ga", "Ga", "Ga", "O", "O", "O", "O", "Ga", "Ga", "Ga", "Ga", "O", "O", "O", "O", "O", "O", "O", "O", "Ga", "Ga", "Ga", "Ga", "O", "O", "O", "O", "Ga", "Ga", "Ga", "Ga", "O", "O", "O", "O", "O", "O", "O", "O", "Ga", "Ga", "Ga", "Ga", "O", "O", "O", "O", "Ga", "Ga", "Ga", "Ga", "O", "O", "O", "O", "O", "O", "O", "O", "Ga", "Ga", "Ga", "Ga", "O", "O", "O", "O", "Ga", "Ga", "Ga", "Ga", "O", "O", "O", "O", "O", "O", "O", "O", "Ga", "Ga", "Ga", "Ga", "O", "O", "O", "O", "Ga", "Ga", "Ga", "Ga", "O", "O", "O", "O", "O", "O", "O", "O", "Ga", "Ga", "Ga", "Ga", "O", "O", "O", "Ga", "Ga", "Ga", "Ga", "O", "O", "O", "O", "O", "N", "Nb", "Nb", "Nb", "Nb", "Nb", "Nb", "Nb", "Nb", "N", "N", "N", "N", "N", "N", "N", "N", "N", "N", "N", "N", "N", "N", "N", "Nb", "Nb", "Nb", "Nb", "Nb", "Nb", "Nb", "Nb", "Cr", "Cr", "Cr", "Cr", "Cr", "Cr", "Cr", "Cr", "Cr", "Cr", "Cr", "Cr", "Cr", "Cr", "Cr", "Cr", "Nb", "Nb", "Nb", "Nb", "Nb", "Nb", "Nb", "Nb", "N", "N", "N", "N", "N", "N", "N", "N", "N", "N", "N", "N", "N", "N", "N", "N", "Nb", "Nb", "Nb", "Nb", "Nb", "Nb", "Nb", "Nb", "Cr", "Cr", "Cr", "Cr", "Cr", "Cr", "Cr", "Cr", "Cr", "Cr", "Cr", "Cr", "Cr", "Cr", "Cr", "Cr"], "cartesian_positions_angstrom": [[-10.62, 4.787, -15.143], [-7.761, 5.547, -15.14], [-1.308, 4.021, -15.13], [-3.388, 0.183, -15.124], [-4.181, 3.259, -15.12], [-9.853, 1.743, -15.118], [-6.984, 2.498, -15.112], [-0.558, 0.988, -15.106], [-12.422, 5.952, -14.919], [-8.05, 0.582, -14.896], [-2.364, 2.121, -14.877], [-8.807, 3.636, -14.873], [-3.102, 5.166, -14.859], [-5.196, 1.325, -14.844], [-5.966, 4.414, -14.846], [-11.65, 2.883, -14.837], [-7.779, 5.544, -12.96], [-10.623, 4.839, -12.954], [-3.372, 0.206, -12.949], [-4.208, 3.218, -12.924], [-6.968, 2.454, -12.909], [-1.316, 4.044, -12.891], [-0.554, 1.002, -12.886], [-9.84, 1.713, -12.822], [-12.392, 5.985, -12.695], [-8.84, 3.629, -12.688], [-8.001, 0.564, -12.61], [-2.389, 2.168, -12.61], [-3.153, 5.16, -12.547], [-5.223, 1.269, -12.533], [-11.694, 2.911, -12.471], [-5.981, 4.527, -12.438], [-4.692, 0.064, -10.823], [-7.764, 0.216, -10.724], [-1.42, 4.031, -10.668], [-12.338, 5.959, -10.659], [-2.931, 5.88, -10.601], [-2.922, 2.297, -10.44], [-4.524, 3.528, -10.341], [-7.514, 3.376, -10.264], [-12.098, 2.404, -10.254], [-10.389, 3.454, -10.219], [-5.96, 2.207, -10.113], [-9.023, 2.312, -9.67], [-3.042, 0.433, -9.558], [-6.093, 0.399, -9.453], [-12.189, 0.615, -9.438], [-9.135, 0.444, -9.379], [-7.583, 4.656, -8.836], [-10.615, 4.678, -8.822], [-4.557, 4.664, -8.824], [-1.512, 4.669, -8.712], [-1.546, 0.7, -8.203], [-4.512, 0.622, -8.199], [-10.667, 0.653, -8.14], [-7.563, 0.581, -8.093], [-3.035, 4.824, -7.435], [-6.057, 4.808, -7.436], [-12.185, 4.812, -7.407], [-9.101, 4.815, -7.388], [-6.075, 2.889, -7.209], [-12.146, 2.896, -7.199], [-3.06, 2.906, -7.215], [-9.107, 2.931, -7.048], [-4.557, 1.923, -6.821], [-1.536, 1.976, -6.811], [-7.587, 1.939, -6.786], [-10.632, 1.958, -6.771], [-1.538, 5.225, -6.255], [-10.656, 5.201, -6.283], [-7.564, 5.2, -6.279], [-4.547, 5.204, -6.286], [-10.638, 1.465, -5.029], [-7.59, 1.463, -5.034], [-4.558, 1.484, -5.056], [-1.523, 1.499, -5.057], [-1.519, 4.751, -4.484], [-10.634, 4.751, -4.484], [-7.596, 4.751, -4.484], [-4.557, 4.751, -4.484], [-12.153, 3.757, -4.196], [-9.115, 3.757, -4.196], [-6.076, 3.757, -4.196], [-3.038, 3.757, -4.196], [-12.153, 1.848, -3.866], [-9.115, 1.848, -3.866], [-6.076, 1.848, -3.866], [-3.038, 1.848, -3.866], [-1.519, 6.085, -3.178], [-10.634, 6.085, -3.178], [-7.596, 6.085, -3.178], [-4.557, 6.085, -3.178], [-10.634, 2.013, -2.462], [-7.596, 2.013, -2.462], [-4.557, 2.013, -2.462], [-1.519, 2.013, -2.462], [-10.634, 0.123, -1.775], [-7.596, 0.123, -1.775], [-4.557, 0.123, -1.775], [-1.519, 0.123, -1.775], [-12.153, 4.341, -1.445], [-9.115, 4.341, -1.445], [-6.076, 4.341, -1.445], [-3.038, 4.341, -1.445], [-10.634, 3.348, -1.156], [-7.596, 3.348, -1.156], [-4.557, 3.348, -1.156], [-1.519, 3.348, -1.156], [-12.153, 0.476, -0.616], [-9.115, 0.476, -0.616], [-6.076, 0.476, -0.616], [-3.038, 0.476, -0.616], [-10.634, 2.88, 0.616], [-7.596, 2.88, 0.616], [-4.557, 2.88, 0.616], [-1.519, 2.88, 0.616], [-12.153, 0.008, 1.156], [-9.115, 0.008, 1.156], [-6.076, 0.008, 1.156], [-3.038, 0.008, 1.156], [-12.153, 5.143, 1.445], [-9.115, 5.143, 1.445], [-6.076, 5.143, 1.445], [-3.038, 5.143, 1.445], [-12.153, 3.233, 1.775], [-9.115, 3.233, 1.775], [-6.076, 3.233, 1.775], [-3.038, 3.233, 1.775], [-12.153, 1.343, 2.462], [-9.115, 1.343, 2.462], [-6.076, 1.343, 2.462], [-3.038, 1.343, 2.462], [-10.634, 3.399, 3.178], [-7.596, 3.399, 3.178], [-4.557, 3.399, 3.178], [-1.519, 3.399, 3.178], [-10.634, 1.509, 3.866], [-7.596, 1.509, 3.866], [-4.557, 1.509, 3.866], [-1.519, 1.509, 3.866], [-12.153, 5.727, 4.196], [-9.115, 5.727, 4.196], [-6.076, 5.727, 4.196], [-3.038, 5.727, 4.196], [-10.634, 4.734, 4.484], [-7.596, 4.734, 4.484], [-4.557, 4.734, 4.484], [-1.519, 4.734, 4.484], [-12.153, 1.898, 5.027], [-9.102, 1.886, 5.039], [-6.078, 1.86, 5.058], [-3.05, 1.87, 5.051], [-10.618, 4.289, 6.277], [-7.578, 4.305, 6.29], [-4.571, 4.263, 6.272], [-1.542, 4.256, 6.267], [-9.112, 1.395, 6.787], [-12.156, 1.409, 6.779], [-6.07, 1.401, 6.813], [-3.039, 1.411, 6.812], [-10.636, 0.41, 7.04], [-1.518, 0.423, 7.096], [-7.594, 0.448, 7.228], [-4.553, 0.448, 7.24], [-12.171, 4.652, 7.387], [-9.113, 4.658, 7.41], [-3.048, 4.652, 7.412], [-6.056, 4.65, 7.432], [-12.155, 2.77, 8.072], [-9.075, 2.74, 8.111], [-3.087, 2.732, 8.164], [-6.08, 2.69, 8.196], [-4.566, 4.799, 8.807], [-7.61, 4.813, 8.842], [-1.525, 4.779, 8.822], [-10.644, 4.795, 8.848], [-10.621, 2.88, 9.389], [-1.5, 2.923, 9.454], [-7.587, 2.879, 9.481], [-4.516, 2.903, 9.541], [-10.708, 1.009, 9.636], [-1.557, 1.066, 9.769], [-7.676, 1.009, 10.212], [-7.668, 6.031, 10.205], [-1.589, 6.088, 10.216], [-10.872, 6.029, 10.233], [-4.472, 5.997, 10.271], [-4.604, 1.003, 10.304], [-6.068, 3.437, 10.659], [-9.1, 3.312, 10.67], [-12.046, 3.086, 10.727], [-2.923, 3.186, 10.839], [-7.813, 5.494, 12.128], [-3.202, 4.956, 12.417], [-6.047, 4.232, 12.462], [-8.175, 0.459, 12.578], [-8.973, 3.471, 12.59], [-11.815, 2.774, 12.615], [-2.503, 2.055, 12.682], [-12.486, 5.832, 12.686], [-5.234, 1.235, 12.838], [-10.0, 1.634, 12.846], [-0.714, 0.878, 12.897], [-7.136, 2.365, 12.904], [-3.489, 0.047, 12.91], [-10.723, 4.611, 12.949], [-1.41, 3.928, 12.968], [-4.31, 3.175, 12.977], [-8.164, 0.433, 14.806], [-6.129, 4.306, 14.83], [-3.224, 5.051, 14.851], [-2.5, 2.006, 14.863], [-12.539, 5.838, 14.872], [-8.931, 3.54, 14.884], [-11.789, 2.741, 14.895], [-5.325, 1.212, 14.898], [-9.969, 1.609, 15.103], [-7.15, 2.375, 15.102], [-3.499, 0.042, 15.112], [-0.694, 0.833, 15.117], [-10.742, 4.658, 15.135], [-1.433, 3.928, 15.139], [-4.309, 3.192, 15.139], [-7.899, 5.431, 15.178], [-8.189, 0.474, 16.862], [-8.942, 3.519, 16.88], [-11.789, 2.76, 16.883], [-2.482, 1.998, 16.875], [-5.328, 1.237, 16.868], [-12.548, 5.833, 16.886], [-3.24, 5.063, 16.896], [-6.089, 4.287, 16.876], [-10.745, 4.672, 18.134], [-9.985, 1.608, 18.131], [-0.677, 0.849, 18.132], [-3.526, 0.084, 18.13], [-7.894, 5.444, 18.123], [-1.44, 3.904, 18.137], [-4.287, 3.139, 18.133], [-7.137, 2.372, 18.126], [-8.179, 0.459, 19.872], [-8.939, 3.525, 19.874], [-11.788, 2.758, 19.88], [-2.484, 1.992, 19.88], [-5.332, 1.225, 19.874], [-12.546, 5.822, 19.881], [-3.243, 5.056, 19.88], [-6.093, 4.29, 19.872], [-10.742, 4.672, 20.156], [-9.982, 1.608, 20.154], [-0.678, 0.842, 20.155], [-3.528, 0.076, 20.152], [-7.895, 5.438, 20.148], [-1.438, 3.906, 20.159], [-4.288, 3.14, 20.155], [-7.135, 2.374, 20.15], [-8.18, 0.462, 22.181], [-8.94, 3.526, 22.18], [-11.788, 2.76, 22.182], [-2.484, 1.994, 22.181], [-5.333, 1.227, 22.179], [-12.547, 5.824, 22.183], [-3.243, 5.057, 22.179], [-6.092, 4.292, 22.177], [-10.743, 4.675, 22.461], [-9.984, 1.612, 22.46], [-0.679, 0.845, 22.461], [-3.528, 0.079, 22.457], [-7.896, 5.441, 22.457], [-1.438, 3.91, 22.46], [-4.289, 3.143, 22.457], [-7.136, 2.378, 22.459], [-8.181, 0.466, 24.207], [-8.943, 3.529, 24.206], [-11.788, 2.763, 24.207], [-2.484, 1.994, 24.205], [-5.332, 1.23, 24.204], [-12.545, 5.829, 24.208], [-3.242, 5.063, 24.202], [-6.092, 4.297, 24.199], [-10.745, 4.678, 25.46], [-9.987, 1.612, 25.458], [-0.679, 0.841, 25.459], [-3.525, 0.082, 25.451], [-7.898, 5.446, 25.447], [-1.439, 3.91, 25.448], [-4.284, 3.137, 25.448], [-7.138, 2.374, 25.458]]}, "structure_relaxed_in_r2scan": {"lattice_angstrom": [[-1.519, 6.128, 0.0], [-12.153, 0.0, 0.0], [4.509, -0.638, 42.348]], "species": ["Nb", "Nb", "Nb", "Nb", "Nb", "Nb", "Nb", "Nb", "N", "N", "N", "N", "N", "N", "N", "N", "N", "N", "N", "N", "N", "N", "N", "N", "Nb", "Nb", "Nb", "Nb", "Nb", "Nb", "Nb", "Nb", "O", "O", "Nb", "O", "O", "O", "Ga", "Ga", "O", "Ga", "O", "O", "Ga", "Ga", "Ga", "Ga", "O", "O", "O", "O", "O", "O", "O", "O", "Ga", "Ga", "Ga", "Ga", "O", "O", "O", "O", "Ga", "Ga", "Ga", "Ga", "O", "O", "O", "O", "O", "O", "O", "O", "Ga", "Ga", "Ga", "Ga", "O", "O", "O", "O", "Ga", "Ga", "Ga", "Ga", "O", "O", "O", "O", "O", "O", "O", "O", "Ga", "Ga", "Ga", "Ga", "O", "O", "O", "O", "Ga", "Ga", "Ga", "Ga", "O", "O", "O", "O", "O", "O", "O", "O", "Ga", "Ga", "Ga", "Ga", "O", "O", "O", "O", "Ga", "Ga", "Ga", "Ga", "O", "O", "O", "O", "O", "O", "O", "O", "Ga", "Ga", "Ga", "Ga", "O", "O", "O", "O", "Ga", "Ga", "Ga", "Ga", "O", "O", "O", "O", "O", "O", "O", "O", "Ga", "Ga", "Ga", "Ga", "O", "O", "O", "O", "Ga", "Ga", "Ga", "Ga", "O", "O", "O", "O", "O", "O", "O", "O", "Ga", "Ga", "Ga", "Ga", "O", "O", "O", "Ga", "Ga", "Ga", "Ga", "O", "O", "O", "O", "O", "N", "Nb", "Nb", "Nb", "Nb", "Nb", "Nb", "Nb", "Nb", "N", "N", "N", "N", "N", "N", "N", "N", "N", "N", "N", "N", "N", "N", "N", "Nb", "Nb", "Nb", "Nb", "Nb", "Nb", "Nb", "Nb", "Cr", "Cr", "Cr", "Cr", "Cr", "Cr", "Cr", "Cr", "Cr", "Cr", "Cr", "Cr", "Cr", "Cr", "Cr", "Cr", "Nb", "Nb", "Nb", "Nb", "Nb", "Nb", "Nb", "Nb", "N", "N", "N", "N", "N", "N", "N", "N", "N", "N", "N", "N", "N", "N", "N", "N", "Nb", "Nb", "Nb", "Nb", "Nb", "Nb", "Nb", "Nb", "Cr", "Cr", "Cr", "Cr", "Cr", "Cr", "Cr", "Cr", "Cr", "Cr", "Cr", "Cr", "Cr", "Cr", "Cr", "Cr"], "cartesian_positions_angstrom": [[-10.629, 4.826, -15.154], [-7.742, 5.563, -15.152], [-1.301, 4.077, -15.154], [-3.368, 0.217, -15.172], [-4.176, 3.352, -15.151], [-9.862, 1.815, -15.113], [-6.985, 2.598, -15.11], [-0.542, 1.067, -15.119], [-12.41, 6.016, -14.914], [-8.04, 0.639, -14.89], [-2.368, 2.169, -14.866], [-8.816, 3.701, -14.891], [-3.08, 5.246, -14.877], [-5.192, 1.385, -14.928], [-5.952, 4.485, -14.878], [-11.661, 2.944, -14.821], [-7.756, 5.573, -12.947], [-10.614, 4.855, -12.941], [-3.366, 0.243, -12.96], [-4.202, 3.319, -12.97], [-6.974, 2.532, -12.876], [-1.3, 4.173, -12.866], [-0.544, 1.049, -12.872], [-9.837, 1.797, -12.787], [-12.328, 6.073, -12.728], [-8.849, 3.656, -12.673], [-8.016, 0.598, -12.66], [-2.374, 2.261, -12.596], [-3.2, 5.209, -12.596], [-5.136, 1.365, -12.845], [-11.76, 2.94, -12.445], [-5.945, 4.544, -12.336], [-4.663, 0.073, -10.802], [-7.751, 0.244, -10.749], [-1.41, 3.982, -10.666], [-12.332, 5.963, -10.686], [-2.898, 5.831, -10.646], [-2.914, 2.293, -10.405], [-4.627, 3.444, -10.271], [-7.524, 3.363, -10.184], [-12.068, 2.383, -10.236], [-10.422, 3.471, -10.195], [-6.048, 2.251, -9.76], [-9.058, 2.311, -9.675], [-3.066, 0.407, -9.599], [-6.091, 0.399, -9.496], [-12.182, 0.597, -9.465], [-9.128, 0.453, -9.391], [-7.603, 4.694, -8.785], [-10.626, 4.703, -8.786], [-4.541, 4.674, -8.787], [-1.5, 4.669, -8.701], [-1.537, 0.691, -8.218], [-4.506, 0.618, -8.155], [-10.669, 0.658, -8.131], [-7.597, 0.589, -8.064], [-3.03, 4.837, -7.449], [-6.048, 4.85, -7.42], [-12.187, 4.83, -7.41], [-9.101, 4.849, -7.379], [-6.073, 2.946, -7.062], [-12.147, 2.912, -7.149], [-3.056, 2.919, -7.167], [-9.108, 2.955, -7.023], [-4.562, 1.934, -6.819], [-1.534, 1.962, -6.829], [-7.587, 1.955, -6.79], [-10.626, 1.965, -6.781], [-1.537, 5.236, -6.241], [-10.66, 5.207, -6.258], [-7.568, 5.232, -6.249], [-4.531, 5.229, -6.257], [-10.636, 1.487, -5.018], [-7.596, 1.48, -5.017], [-4.554, 1.496, -5.033], [-1.52, 1.518, -5.046], [-1.519, 4.751, -4.484], [-10.634, 4.751, -4.484], [-7.596, 4.751, -4.484], [-4.557, 4.751, -4.484], [-12.153, 3.757, -4.196], [-9.115, 3.757, -4.196], [-6.076, 3.757, -4.196], [-3.038, 3.757, -4.196], [-12.153, 1.848, -3.866], [-9.115, 1.848, -3.866], [-6.076, 1.848, -3.866], [-3.038, 1.848, -3.866], [-1.519, 6.085, -3.178], [-10.634, 6.085, -3.178], [-7.596, 6.085, -3.178], [-4.557, 6.085, -3.178], [-10.634, 2.013, -2.462], [-7.596, 2.013, -2.462], [-4.557, 2.013, -2.462], [-1.519, 2.013, -2.462], [-10.634, 0.123, -1.775], [-7.596, 0.123, -1.775], [-4.557, 0.123, -1.775], [-1.519, 0.123, -1.775], [-12.153, 4.341, -1.445], [-9.115, 4.341, -1.445], [-6.076, 4.341, -1.445], [-3.038, 4.341, -1.445], [-10.634, 3.348, -1.156], [-7.596, 3.348, -1.156], [-4.557, 3.348, -1.156], [-1.519, 3.348, -1.156], [-12.153, 0.476, -0.616], [-9.115, 0.476, -0.616], [-6.076, 0.476, -0.616], [-3.038, 0.476, -0.616], [-10.634, 2.88, 0.616], [-7.596, 2.88, 0.616], [-4.557, 2.88, 0.616], [-1.519, 2.88, 0.616], [-12.153, 0.008, 1.156], [-9.115, 0.008, 1.156], [-6.076, 0.008, 1.156], [-3.038, 0.008, 1.156], [-12.153, 5.143, 1.445], [-9.115, 5.143, 1.445], [-6.076, 5.143, 1.445], [-3.038, 5.143, 1.445], [-12.153, 3.233, 1.775], [-9.115, 3.233, 1.775], [-6.076, 3.233, 1.775], [-3.038, 3.233, 1.775], [-12.153, 1.343, 2.462], [-9.115, 1.343, 2.462], [-6.076, 1.343, 2.462], [-3.038, 1.343, 2.462], [-10.634, 3.399, 3.178], [-7.596, 3.399, 3.178], [-4.557, 3.399, 3.178], [-1.519, 3.399, 3.178], [-10.634, 1.509, 3.866], [-7.596, 1.509, 3.866], [-4.557, 1.509, 3.866], [-1.519, 1.509, 3.866], [-12.153, 5.727, 4.196], [-9.115, 5.727, 4.196], [-6.076, 5.727, 4.196], [-3.038, 5.727, 4.196], [-10.634, 4.734, 4.484], [-7.596, 4.734, 4.484], [-4.557, 4.734, 4.484], [-1.519, 4.734, 4.484], [-12.155, 1.872, 5.018], [-9.109, 1.867, 5.02], [-6.075, 1.848, 5.033], [-3.044, 1.849, 5.039], [-10.629, 4.272, 6.253], [-7.576, 4.268, 6.248], [-4.562, 4.252, 6.248], [-1.54, 4.256, 6.252], [-9.116, 1.393, 6.793], [-12.158, 1.41, 6.799], [-6.068, 1.4, 6.808], [-3.04, 1.408, 6.828], [-10.639, 0.397, 7.004], [-1.52, 0.41, 7.078], [-7.593, 0.415, 7.118], [-4.554, 0.42, 7.173], [-12.165, 4.639, 7.406], [-9.113, 4.629, 7.393], [-3.05, 4.628, 7.422], [-6.057, 4.613, 7.422], [-12.164, 2.769, 8.079], [-9.088, 2.743, 8.083], [-3.083, 2.724, 8.165], [-6.064, 2.69, 8.162], [-4.559, 4.802, 8.776], [-7.599, 4.802, 8.75], [-1.528, 4.789, 8.8], [-10.645, 4.801, 8.821], [-10.603, 2.917, 9.429], [-1.513, 2.945, 9.499], [-7.58, 2.908, 9.495], [-4.52, 2.925, 9.603], [-10.694, 1.048, 9.611], [-1.523, 1.088, 9.79], [-7.679, 1.028, 9.958], [-7.676, 6.097, 10.046], [-1.552, 6.127, 10.182], [-10.816, 6.111, 10.219], [-4.452, 6.022, 10.242], [-4.581, 1.004, 10.241], [-6.085, 3.431, 10.675], [-9.098, 3.276, 10.685], [-12.055, 3.087, 10.763], [-2.956, 3.243, 10.838], [-7.852, 5.498, 11.843], [-3.265, 4.885, 12.365], [-6.147, 4.202, 12.555], [-8.073, 0.308, 12.823], [-8.886, 3.593, 12.628], [-11.865, 2.68, 12.646], [-2.502, 1.959, 12.854], [-12.479, 5.803, 12.642], [-5.354, 1.032, 12.887], [-9.99, 1.558, 12.932], [-0.688, 0.751, 12.881], [-7.16, 2.275, 12.92], [-3.523, -0.052, 12.928], [-10.741, 4.538, 12.983], [-1.433, 3.889, 12.969], [-4.327, 3.07, 13.019], [-8.192, 0.389, 14.936], [-6.096, 4.196, 14.901], [-3.232, 4.98, 14.887], [-2.49, 1.921, 14.931], [-12.524, 5.762, 14.917], [-8.944, 3.443, 14.903], [-11.828, 2.67, 14.915], [-5.313, 1.165, 14.956], [-9.995, 1.564, 15.149], [-7.16, 2.324, 15.167], [-3.505, -0.068, 15.142], [-0.69, 0.72, 15.141], [-10.741, 4.565, 15.184], [-1.443, 3.897, 15.172], [-4.289, 3.142, 15.186], [-7.898, 5.323, 15.067], [-8.192, 0.409, 16.916], [-8.949, 3.438, 16.917], [-11.805, 2.675, 16.915], [-2.488, 1.91, 16.893], [-5.33, 1.159, 16.904], [-12.544, 5.758, 16.926], [-3.243, 4.991, 16.932], [-6.1, 4.198, 16.931], [-10.754, 4.6, 18.163], [-9.982, 1.537, 18.164], [-0.686, 0.775, 18.157], [-3.533, 0.003, 18.157], [-7.901, 5.371, 18.139], [-1.446, 3.836, 18.164], [-4.299, 3.061, 18.166], [-7.139, 2.306, 18.165], [-8.183, 0.39, 19.899], [-8.942, 3.455, 19.897], [-11.796, 2.687, 19.902], [-2.485, 1.925, 19.898], [-5.338, 1.158, 19.9], [-12.551, 5.752, 19.899], [-3.246, 4.984, 19.897], [-6.097, 4.219, 19.901], [-10.746, 4.603, 20.174], [-9.989, 1.54, 20.178], [-0.685, 0.771, 20.174], [-3.531, 0.008, 20.17], [-7.899, 5.37, 20.161], [-1.444, 3.838, 20.178], [-4.291, 3.073, 20.18], [-7.142, 2.304, 20.18], [-8.181, 0.39, 22.199], [-8.943, 3.456, 22.194], [-11.794, 2.688, 22.193], [-2.488, 1.924, 22.199], [-5.337, 1.157, 22.206], [-12.55, 5.755, 22.191], [-3.247, 4.988, 22.193], [-6.097, 4.221, 22.196], [-10.748, 4.602, 22.468], [-9.986, 1.54, 22.469], [-0.684, 0.773, 22.47], [-3.532, 0.007, 22.472], [-7.9, 5.368, 22.475], [-1.443, 3.843, 22.469], [-4.292, 3.073, 22.473], [-7.142, 2.308, 22.477], [-8.188, 0.394, 24.214], [-8.94, 3.454, 24.21], [-11.789, 2.695, 24.204], [-2.485, 1.917, 24.213], [-5.339, 1.158, 24.223], [-12.553, 5.756, 24.203], [-3.248, 4.984, 24.206], [-6.094, 4.221, 24.211], [-10.736, 4.609, 25.446], [-9.992, 1.554, 25.458], [-0.688, 0.759, 25.461], [-3.531, 0.009, 25.472], [-7.901, 5.378, 25.466], [-1.442, 3.825, 25.435], [-4.298, 3.07, 25.454], [-7.143, 2.306, 25.472]]}}], "notes_on_the_results": {"notes": ["in cell 2 one or more of the contact's atoms have at least four O neighbours, as in their oxide, which the mixed layer's thickness can miss; the barrier is that of this reacted interface", "at electron barriers under 0.31 eV the Fermi level is inside r²SCAN's own conduction band, whose electrons may hold the barrier up", "a negative interface energy may mean that the two crystals gain by reacting, or may come from where a free chemical potential was put in its range. The barrier is that of the arrangements found, and another search could give a different one", "the search could add or remove atoms at the chemical potentials given, as if from a reservoir, and the interface energy includes what that gained; had the two crystals been their only source, with pure elements left over, the same cells would give 1.86 J/m², or less if those elements reacted in turn", "the valence edge is the highest level on the k-mesh, without spin–orbit coupling, so the gap and the hole barrier may be a little over this method's converged values"]}, "run_times": ["structure search with the learned potential PET-MAD, 3 runs (288 to 304 atoms): 1,126 to 1,593 s each on 16 vCPUs (AMD EPYC, Intel Xeon).", "r²SCAN relaxation, 2 runs (288 to 292 atoms): 1,087 to 2,203 s each on 16 vCPUs (AMD EPYC, Intel Xeon).", "r²SCAN single point (292 atoms): 296 s on 60 vCPUs (AMD EPYC).", "r²SCAN single point (288 atoms): 164 s on 60 vCPUs (AMD EPYC)."]}